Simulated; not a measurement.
{"formula": "NaCuZrSe3", "space_group": "Pnma", "property": "Bader charges", "method": {"name": "r²SCAN, with Bader's analysis of the density", "program": "our DFT code", "known_error": "In our tests on over 100 crystals, our DFT code's and VASP's mean charges of an element differed by 0.01 e in the median, and by about 0.3 e at most, in perchlorates, where our DFT code's match a calculation with all the electrons."}, "notes": ["Sites are numbered by element in the order of the structure's list, and are given only where an element's atoms differ by 0.05 e or more.", "A Bader charge is not an oxidation state: in a salt it's usually smaller, and in an alloy it also counts how the atoms share the space.", "Our own script averages the atoms' charges, and gives any maximum of the density on a bond between two like atoms of a non-metal or metalloid to those atoms.", "The remaining notes are on the crystal's structure and ground state.", "r²SCAN puts Cu's and Ag's filled d levels too high, so such a compound's gap is typically 0.6 to 1.1 eV too narrow, and can close."], "structure": {"cell": {"a": 13.595, "b": 3.852, "c": 10.323}, "sites": [["Na", "4c", 0.2281, 0.25, 0.0443], ["Cu", "4c", 0.493, 0.25, 0.5907], ["Zr", "4c", 0.0099, 0.25, 0.3218], ["Se", "4c", 0.1037, 0.25, 0.5643], ["Se", "4c", 0.3633, 0.25, 0.7512], ["Se", "4c", 0.3955, 0.25, 0.3826]], "relaxed_in": "r²SCAN", "starting_structure": "a calculated one from the Materials Project"}, "values": {"mean_charges_e": {"Na": 0.88, "Cu": 0.3, "Zr": 2.02, "Se": -1.07}, "charges_of_unlike_sites_e": {"Se1": -1.2, "Se2": -1.07, "Se3": -0.94}, "mean_basin_volumes_Å3": {"Na": 9.9, "Cu": 13.5, "Zr": 13.4, "Se": 32.8}}, "ground_state": {"method": "r²SCAN", "program": "our DFT code", "energy_above_hull_meV_per_atom": 0, "magnetic_order": "none"}, "run_times": {"this_property": ["Our DFT code, r²SCAN single point with Bader charges (24 atoms, 84 k-points): 29 s on 16 vCPUs (AMD EPYC)."]}}